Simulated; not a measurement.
{"formula": "Hf3Pd2Si3", "space_group": "Cmcm", "property": "band gap", "method": {"name": "HSE06, without phonons or spin–orbit coupling", "program": "dft", "known_error": "In our tests HSE06 closed several narrow gaps, of up to 0.3 eV, and an optical one of 0.75 eV. A zero can also be false where the real crystal has a lower symmetry."}, "structure": {"cell": {"a": 3.892, "b": 10.368, "c": 13.006}, "sites": [["Hf", "4c", 0, 0.1356, 0.25], ["Hf", "8f", 0, 0.4347, 0.1218], ["Pd", "8f", 0, 0.2764, 0.5849], ["Si", "4c", 0, 0.8447, 0.25], ["Si", "8f", 0, 0.0989, 0.042]], "relaxed_in": "r²SCAN", "starting_structure": "a calculated one from the Open Quantum Materials Database"}, "values": {"band_gap_eV": 0.0}, "ground_state": {"method": "r²SCAN", "program": "dft", "energy_above_hull_meV_per_atom": 35, "band_gap_eV": 0.0, "band_gap_with_spin_orbit_eV": 0.0, "magnetic_order": "none"}, "run_times": {"this_property": ["HSE06 single point with band energies (16 atoms, 54 k-points, bands at 10 k-points): 53 s on 16 vCPUs (AMD EPYC)."]}}